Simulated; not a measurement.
{"what": "the F 1s, Si 2p and O 1s XPS lines at a defect", "defect": "a dangling bond on Si, backed by three Si", "passivant": "F", "place": "1.4 Å into the Si from interface 1, Si(001) under nitrided SiO₂", "stack": "nitrided SiO₂ on Si(001)", "series": ["XPS lines: one dangling bond's passivants (at H133, a dangling bond on Si, backed by three Si) in a stack of nitrided SiO₂ on Si(001), by the passivant", "XPS lines: F on the dangling bonds in a stack of nitrided SiO₂ on Si(001)"], "model": "The clean cell has 262 atoms and is 12.2 × 12.2 Å in the plane. It repeats 18 Å of Si and 12 Å of amorphous SiO₂, with no vacuum. In the plane the Si has r²SCAN's lattice constant (a = 5.444 Å). The film is one small, fully bonded network of about 2.3 g/cm³, which stands in for the glass. It has six N atoms near interface 1 and three near interface 2, but its band edges and permittivity are taken as the pure oxide's. The channel's atoms with one, two and three bonds to O or N number 4, 4 and 2 at interface 1, and 4, 6 and 1 at interface 2. The cell is one of 48 networks that were annealed by switching bonds under a model of springs, with five H atoms on chosen sorts of site. The learned potential PET-MAD relaxed the lowest, and r²SCAN chose among eight for a low energy, a clean gap, a small field in the channel and a usual density. The cell was aged until 47 anneals and pushes with PET-MAD proposed nothing that r²SCAN put 0.01 eV lower. r²SCAN then relaxed its atoms and its period. A real interface has many local structures, and this is only one.", "method": "XPS binding energies by ΔSCF in VASP 6.6.1, with plane waves to 420 eV and PAW potentials, in the screened hybrid HSE06, the meta-GGA r²SCAN and the GGA PBEsol, each self-consistent. A binding energy is the total energy with one core electron taken from one atom, less the ground state's, with the atoms held. The valence electrons relax about the hole. The hole is spherical and has no spin, and the other core electrons are frozen, so there are no multiplets, spin–orbit splittings, satellites or widths. The structures were relaxed beforehand in our DFT code's HSE06. The runs have the one k-point (¼, ¼, ¼). The electron leaves the cell, and the hole's periodic images are removed by this study's own solution of Komsa and Pasquarello's model, with the layers' calculated optical permittivities. That leaves a lone hole at its nearest interface, with the thick layer on each side going on for ever, and with any layer of under 8.5 Å between them as it is. No layer has free carriers. The defect has the lowest form that a search found near its site, from starts that were built by rule or proposed by learned potentials. It's named as it was built, and its bonds show what it became. Only a few of the added and near atoms have a hole. Most near ones were picked for a bond to an added atom or for the largest change of their potential in our DFT code, so they aren't typical. Each charge has the spin that a search for lower electronic states found in our DFT code, and keeps it with the hole. Of the charges that stayed at the defect, those given are up to three that HSE06 has lowest as the Fermi level crosses the gap of Si, with the one at its top, and the neutral one of a bare O vacancy. None under −4 was tried, and those over +4 only for some impurities and added protons. The defect's own images are removed by that model too, with static permittivities, and its cell is lined up with the clean stack at the far atoms. The PAW files are F, H, N, O and Si_GW. VASP's warning from BRMIX comes once, as a charged cell's run starts from neutral atoms' densities, and is harmless there. Where mixing didn't settle, a run went on by direct minimisation, and any error from FEXCP is that first try's.", "known_errors": "Against measurements, this study's HSE06 values (r²SCAN's at metals) were off on average by 0.32 eV (28.4%) in 55 shifts of atoms at interfaces or defects (with the right sign in 50 of the 51 of 0.3 eV or more), 0.33 eV (12.1%) in 16 shifts between layers (with the right sign in 16 of the 16 of 0.3 eV or more) and 0.42 eV (42% of a typical shift of 1 eV) in 38 lines counted from another element's or from a metal's Fermi level. Our marks are 25% with nine right signs in ten for each of the first two groups, and 0.5 eV for the third. By those, the first misses. Without GeO₂'s values, whose miss led us to change Ge's PAW file, the first group was 0.29 eV (26.6%) off, and the first misses. 49 more measured values have no calculated one. A measured peak's assignment to a bonding is itself often inferred, and some were measured on another shell, as Ga's and Ge's 3d. Of the shifts in the first two groups, Si's 36 were 0.20 eV (10.8%) off; O's 12 were 0.50 eV (32.1%) off. As a test of the frozen core, HSE06's shifts between gas molecules were set against all-electron ΔSCF in PySCF: F 1s was, on average over 9 shifts, 0.05 eV (3%) off, mostly too large; Si 2p was, on average over 5 shifts, 0.26 eV (12%) too large; O 1s was, on average over 15 shifts, 0.02 eV (1%) off. In r²SCAN, a cell of twice the area moved six shifts in three clean stacks by up to 0.04 eV (4% of a shift of 1 eV), and a 4 × 4 mesh of k-points by up to 0.01. A shift between two layers includes this model's interface dipole. Its error can only be judged from the band offsets, which have the functional's own error too. Over this study's defects the size checks average 0.02, 0.03 and 0.07 eV at charges 0, ±1 and ±2 (about 9, 3 and 6% of the initial-state changes), though far-reaching forms have none. At ±3 and ±4, where few have one, the correction for the defect's images averages 0.4 eV (25%). No higher charge has one, so those are the least sure. ", "conventions": "A shift is positive where the binding energy is higher, and counts from a layer's mean line in the clean stack: Si 2p from that of the Si and O 1s from that of the amorphous SiO₂. A mean line is that of the layer's regular inner atoms, with their mean initial state and the mean screening of up to three of them. A shift's initial-state part is that of the core's Kohn–Sham level in the ground state, and its final-state part is the rest, which comes from how the hole is screened. Each binding energy is calculated as a difference from the same line in a gas, and put on an absolute scale by the measured F 1s at 694.23 eV in HF (as given in Huang, J. Chem. Theory Comput., 20, 7990, 2024), Si 2p at 107.3 eV in SiH₄ (as given in Ozaki, arXiv:1607.05544, 2016) and O 1s at 539.9 eV in H₂O (as given in Huang, J. Chem. Theory Comput., 20, 7990, 2024). A shift uses no measured value. The valence edge of Si is its bulk's, at the layer's middle in the clean stack, in each functional's own bands, and a crystal's includes spin–orbit coupling. Its distance from this cell's last filled level is our DFT code's, with r²SCAN's for PBEsol. A measurement from the Fermi level is higher by that level's height over the edge. An IAO charge is an atom's charge in our DFT code's intrinsic atomic orbitals, in HSE06, without the hole. Atoms keep their numbers in the clean stack. A depth counts from the plane that divides two layers, which an interface's own atoms can lie on either side of. Both interfaces are Si(001) under nitrided SiO₂. Added atoms follow the last. A change is an atom's binding energy with the defect, less its own in the clean stack. Places in Å count from the defect's centre, with z across the layers.", "mean_lines_of_the_clean_stack": [{"line": "Si 2p", "layer": "Si", "inner_atoms": 90, "of_which_a_hole_counts_in_the_mean": 1, "shift_eV": "the zero", "Si 2p binding energy from the valence edge of Si, eV": {"HSE06": 99.14, "r²SCAN": 99.28, "PBEsol": 99.6}, "standard_deviation_of_their_initial_state_shifts_in_PBEsol_eV": 0.07, "slope_of_the_layer's_initial_state_shifts_along_z_in_PBEsol_eV_per_nm": 0.01, "part of the line that is screening by the other layers, in the continuum model, eV": 0.02}, {"line": "Si 2p", "layer": "amorphous SiO₂", "inner_atoms": 15, "of_which_a_hole_counts_in_the_mean": 3, "shift_eV": {"HSE06": 4.03, "r²SCAN": 4.15, "PBEsol": 3.76}, "Si 2p binding energy from the valence edge of Si, eV": {"HSE06": 103.17, "r²SCAN": 103.43, "PBEsol": 103.36}, "standard_deviation_of_their_initial_state_shifts_in_PBEsol_eV": 0.15, "slope_of_the_layer's_initial_state_shifts_along_z_in_PBEsol_eV_per_nm": -0.05, "part of the line that is screening by the other layers, in the continuum model, eV": -0.24}, {"line": "O 1s", "layer": "amorphous SiO₂", "inner_atoms": 36, "of_which_a_hole_counts_in_the_mean": 3, "shift_eV": "the zero", "O 1s binding energy from the valence edge of Si, eV": {"HSE06": 532.2, "r²SCAN": 532.53, "PBEsol": 532.69}, "standard_deviation_of_their_initial_state_shifts_in_PBEsol_eV": 0.14, "slope_of_the_layer's_initial_state_shifts_along_z_in_PBEsol_eV_per_nm": -0.05, "part of the line that is screening by the other layers, in the continuum model, eV": -0.22}], "the_same_atoms_in_the_clean_stack": [{"atom": "Si124", "place": "1.3 Å into the Si from interface 1", "bonds_angstrom": {"H133": 1.486, "Si118": 2.341, "Si113": 2.353, "Si127": 2.392}, "iao_charge": 0.07, "Si 2p shift, eV": {"HSE06": 0.13, "r²SCAN": 0.15, "PBEsol": 0.09}, "parts_of_PBEsol's_shift_eV": {"initial_state": -0.15, "final_state": 0.24}}, {"atom": "O218", "place": "2.0 Å into the amorphous SiO₂ from interface 1", "bonds_angstrom": {"Si180": 1.627, "Si174": 1.632}, "bond_angles_degrees": [128], "iao_charge": -0.91, "O 1s shift, eV": {"HSE06": -0.17, "r²SCAN": -0.2, "PBEsol": -0.19}, "parts_of_PBEsol's_shift_eV": {"initial_state": 0.09, "final_state": -0.28}}], "with_the_defect": [{"charge": "0", "net_spin_moment_mu_B": 0, "Fermi levels at which our DFT code's HSE06 has it lowest of the charges that stayed at the defect, in eV over the valence edge of Si where that layer comes nearest, in a gap of 1.13 eV": [0.0, 1.13], "place": "0.6 Å into the Si from interface 1", "new_bonds_angstrom": {"Si124–F263": 1.6}, "atoms_with_a_hole": [{"atom": "F263", "which": "added", "place": "0.1 Å into the amorphous SiO₂ from interface 1", "bonds_angstrom": {"Si124": 1.605}, "iao_charge": -0.53, "F 1s binding energy from the valence edge of Si, eV": {"HSE06": 684.92, "r²SCAN": 685.27, "PBEsol": 685.37}}, {"atom": "Si124", "which": "bonded to the added F", "place": "1.4 Å into the Si from interface 1", "bonds_angstrom": {"F263": 1.605, "Si118": 2.343, "Si113": 2.347, "Si127": 2.399}, "iao_charge": 0.63, "Si 2p shift, eV": {"HSE06": 1.12, "r²SCAN": 1.13, "PBEsol": 0.99}, "parts_of_PBEsol's_shift_eV": {"initial_state": 0.63, "final_state": 0.36}, "change_eV": {"HSE06": 0.99, "r²SCAN": 0.98, "PBEsol": 0.91}, "parts_of_PBEsol's_change_eV": {"initial_state": 0.78, "final_state": 0.13}}, {"atom": "O218", "which": "3.4 Å from the defect's centre", "place": "2.0 Å into the amorphous SiO₂ from interface 1", "bonds_angstrom": {"Si180": 1.621, "Si174": 1.626}, "bond_angles_degrees": [129], "iao_charge": -0.91, "O 1s shift, eV": {"HSE06": -0.27, "r²SCAN": -0.29, "PBEsol": -0.27}, "parts_of_PBEsol's_shift_eV": {"initial_state": -0.04, "final_state": -0.23}, "change_eV": {"HSE06": -0.1, "r²SCAN": -0.09, "PBEsol": -0.09}, "parts_of_PBEsol's_change_eV": {"initial_state": -0.13, "final_state": 0.04}}], "near_atoms_angstrom": {"Si124": [0.13, -0.29, -0.74], "F263": [-0.13, 0.29, 0.74], "Si113": [-1.88, -0.32, -1.95], "Si118": [1.8, 0.83, -1.94], "Si127": [1.02, -2.51, -0.63], "O228": [2.6, -0.44, 1.98], "O218": [1.32, 1.76, 2.61], "N138": [1.58, -2.9, 1.04], "O212": [-3.28, -1.57, 0.69], "Si174": [2.78, 1.16, 2.21], "Si123": [-3.75, -0.63, -0.57], "O240": [3.42, 1.67, 0.8], "Si129": [3.75, 0.87, -0.63], "Si157": [2.87, -2.04, 1.78], "O234": [-1.38, 3.64, 0.92], "Si103": [-1.34, -2.17, -3.27], "Si108": [2.34, -0.88, -3.45], "Si116": [-0.65, -3.84, -1.76], "Si117": [2.93, -2.59, -2.01]}, "PBEsol's initial-state changes of the near atoms' lines, with no hole, eV": {"Si124 2p": 0.78, "Si113 2p": -0.04, "Si118 2p": -0.02, "Si127 2p": -0.04, "O228 1s": -0.04, "O218 1s": -0.13, "N138 1s": 0.01, "O212 1s": -0.01, "Si174 2p": -0.05, "Si123 2p": 0.02, "O240 1s": -0.02, "Si129 2p": 0.03, "Si157 2p": 0.0, "O234 1s": -0.04, "Si103 2p": 0.03, "Si108 2p": 0.06, "Si116 2p": 0.0, "Si117 2p": 0.01}}], "agreement_of_the_functionals_on_the_changes": {"margin": 0.1, "all methods": {"on_each_atom's_sign": {"agree": 1, "disagree": 0, "too_close_to_tell": 1}, "on_each_pair's_order": {"agree": 1, "disagree": 0}}, "r²SCAN against HSE06": {"on_each_atom's_sign": {"agree": 1, "disagree": 0, "too_close_to_tell": 1}, "on_each_pair's_order": {"agree": 1, "disagree": 0}, "mean_difference": 0.0, "mean_absolute_difference_as_percent_of_the_mean_size": 1.8, "mean_absolute_difference_in_changes_between_atoms_as_percent_of_their_mean_size": 1.8}, "PBEsol against HSE06": {"on_each_atom's_sign": {"agree": 1, "disagree": 0, "too_close_to_tell": 1}, "on_each_pair's_order": {"agree": 1, "disagree": 0}, "mean_difference": -0.035, "mean_absolute_difference_as_percent_of_the_mean_size": 8.3, "mean_absolute_difference_in_changes_between_atoms_as_percent_of_their_mean_size": 8.3}}, "median minutes for one hole on 32 CPUs, with each functional starting from the last one's orbitals": {"PBEsol": 4.2, "r²SCAN": 5.3, "HSE06": 22.6}, "run_times": ["single points of the ground state in VASP, in PBEsol, then r²SCAN, then HSE06, 2 runs (262 atoms): 1,875 to 2,719 s each on 32 vCPUs (AMD EPYC, Intel Xeon).", "single points with a core hole in VASP, in PBEsol, then r²SCAN, then HSE06, 12 runs (262 atoms): 1,184 to 3,083 s each on 32 vCPUs (AMD EPYC, Intel Xeon)."]}